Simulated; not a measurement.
{"formula": "YMg7", "space_group": "Fm-3m", "property": "optical response and colour of a metal", "method": {"name": "r²SCAN", "program": "dft", "known_error": "In our tests on 21 metals, its reflectance near 633 nm missed the measured one by 4 percentage points in the median, but by 19 to 28 in copper, TiN and AuAl₂, and in an earlier test by 38 in VN."}, "notes": ["The spectrum is that of independent particles, without local fields or spin–orbit coupling. The free electrons' damping isn't calculated, but taken as 0.1 eV. The transitions between bands are smeared by 0.1 eV, and their lifetimes, which would smooth peaks and dips, are left out.", "A reflectance is a flat surface's at normal incidence, and the colour is that of its mirror reflection in daylight. They and ε are means over polarisations. The film is free-standing and has that mean ε, and the sunlight is AM1.5G. The sphere is far smaller than the wavelength, and a value for a range is a mean over photon energy. The dip is the lowest clear local minimum from 390 to 750 nm, and its place is only rough.", "These are the figures of the magnetic order that is given, and can change much with that order. The plasma energy and colour can be far off if the moments are false.", "The lowest plasmon is taken as the first energy at which ε₁ rises through zero with an ε₂ under 2, or under 5 if that zero is sharp. The strongest peak of energy loss can lie far higher. Over 8 eV ε₁ often grazes zero, so the plasmon can be many eV wide, and another zero could have counted. Its energy hasn't been tested against measurement.", "The remaining notes are on the crystal's structure and ground state.", "r²SCAN can give a metal moments that are too large, or that the real one lacks, and can choose the wrong order."], "caution": "The crystal's structure or ground state is in some doubt; see the notes after the results.", "values": {"unscreened_plasma_energy_of_free_electrons_eV": 5.57, "lowest_plasmon_eV": 11.07, "interband_onset_eV": null, "reflectance_percent": {"450 nm": 68, "550 nm": 66, "633 nm": 67, "650 nm": 70}, "permittivity_at_633_nm": {"ε1": -11, "ε2": 12}, "dip_in_reflectance": {"wavelength_nm": 510, "reflectance_percent": 63}, "interband_ε2": {"0.5 eV": 95, "0.75 eV": 49, "1 eV": 31, "1.25 eV": 21, "1.5 eV": 18, "2 eV": 13, "3 eV": 8.5, "5 eV": 1.9}, "plasmonic_quality_−ε1/ε2_at_633_nm": 0.85, "colour_CIELAB": {"L*": 85, "a*": 2, "b*": -1, "C*": 3}, "sunlight_absorbed_by_an_opaque_piece_percent": 25, "daylight_through_a_10_nm_film_percent": 29, "absorption_of_a_small_sphere_in_water_um2_per_um3": {"400 to 700 nm": 17, "700 to 1350 nm": 3.5}, "mean_interband_ε2_from_800_to_2500_nm": 38}, "structure": {"cell": {"a": 9.222}, "sites": [["Y", "4a", 0, 0, 0], ["Mg", "4b", 0.5, 0.5, 0.5], ["Mg", "24d", 0, 0.25, 0.25]], "relaxed_in": "r²SCAN", "starting_structure": "a calculated one from the Alexandria database"}, "ground_state": {"method": "r²SCAN", "program": "dft", "energy_above_hull_meV_per_atom": 78, "magnetic_order": "ferromagnetic"}, "notes_on_the_results": {"notes": ["With the transitions between bands, the lowest plasmon lies at 11.07 eV, where the mean ε₁ rises through zero and ε₂, with the free electrons' part, is 0.13.", "The mean ε₂ of the transitions between bands is already over 1 at 0.3 eV, the lowest energy that is looked at, so no onset is given. A clear window, in which it stays under 1 just above the plasmon, is looked for only where the plasmon lies under 5 eV.", "The absorption of a small sphere of it in water has no strong, clear peak between 0.5 and 5 eV, but rises to 269 μm² per μm³ by 5 eV. The sphere's plasmon needs ε₁ near −3.5 and a small ε₂.", "The remaining notes are on the crystal's structure and ground state.", "Another structure of this formula, one from Alexandria in space group I4/mmm, lies 66 meV per atom below the crystal."]}, "run_times": {"this_property": ["r²SCAN single point with independent-particle optics (8 atoms, 8×8×8 k-mesh, 103 bands, k·p interpolation between the k-points, spin-polarised): 56 s on 4 vCPUs (Intel Xeon)."]}}